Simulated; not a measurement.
{"formula": "Y5Rh2", "space_group": "C2/c", "property": "plasma frequency and Fermi velocity", "method": {"name": "r²SCAN", "program": "The DFT code and BoltzTraP2 26.3.1", "known_error": "In our tests on 28 metals, its plasma frequencies missed the measured ones by 13% in the median and were mostly too high, most of all in the magnets Fe and FeSn, at 1.7 and 2.6 times the measured."}, "notes": ["BoltzTraP2 interpolated the bands from 3400 irreducible k-points. The sums over the Fermi surface are at 300 K, without spin–orbit coupling. The plasma frequency is Drude's, unscreened. All electrons are taken to have one mean free path λ, which isn't calculated. Correlations that make electrons heavier are left out.", "These are the figures of the magnetic order that is given, and can change much with that order."], "caution": "The crystal's structure or ground state is in some doubt; see the notes after the results.", "structure": {"cell": {"a": 16.158, "b": 6.462, "c": 7.15, "beta": 96.92}, "sites": [["Y", "4e", 0, 0.0724, 0.25], ["Y", "8f", 0.0943, 0.3896, 0.9147], ["Y", "8f", 0.2173, 0.0666, 0.3162], ["Rh", "8f", 0.1109, 0.2114, 0.5737]], "relaxed_in": "r²SCAN", "starting_structure": "a calculated one from the Open Quantum Materials Database"}, "values": {"plasma_frequency_eV": 1.77, "rms_fermi_velocity_1e5_m_per_s": 1.69, "resistivity_times_mean_free_path_1e-16_ohm_m2": 29.0, "lowest_plasma_frequency_eV": 1.75, "highest_plasma_frequency_eV": 1.82, "resistivity_times_mean_free_path_along_best_axis_1e-16_ohm_m2": 27.8, "resistivity_times_mean_free_path_along_worst_axis_1e-16_ohm_m2": 29.7, "spin_polarisation_of_current_percent": 0}, "ground_state": {"method": "r²SCAN", "program": "dft", "energy_above_hull_meV_per_atom": 0, "magnetic_order": "ferromagnetic", "kind_of_order_is_decided_in_this_method": false}, "notes_on_the_results": {"notes": ["The plasma frequency is 1.82 eV at 24° from [10−1], 1.76 at 18° from [101] and 1.75 along b, with a root mean square of 1.77.", "The resistivity times λ is 27.8 × 10⁻¹⁶ Ω m² at 17° from c, 29.5 along b and 29.7 at 17° from the normal to the bc plane, with a harmonic mean of 29.0.", "The mean plasma frequency is 1.25 eV for the majority spin and 1.26 eV for the minority spin, which add in squares. In these sums the two spins have 0.56 and 0.56 states per eV and atom, with root-mean-square velocities of 1.69 and 1.69 × 10⁵ m/s. With one relaxation time, the current's spin polarisation is 0%.", "The remaining notes are on the crystal's structure and ground state.", "DFT often gives a metal weak moments that the real one lacks, so this one's may not be real."]}, "run_times": {"this_property": ["r²SCAN single point with band energies, 17 runs (14 atoms, 240 k-points, spin-polarised): from 68 s (bands at 57 k-points) to 2.2 min (bands at 320 k-points) on 16 vCPUs (AMD EPYC), summing to 29 min.", "BoltzTraP2, band interpolation and Boltzmann transport, 4 runs (14 atoms, 20 bands): from 5 s (57 irreducible k-points) to 12 s (1,146 irreducible k-points) on 4 vCPUs (AMD EPYC), summing to 28 s.", "BoltzTraP2, band interpolation and Boltzmann transport (14 atoms, 20 bands, 3,400 irreducible k-points): 39 s on 32 vCPUs (AMD EPYC).", "Together these used 8.2 vCPU-hours."]}}